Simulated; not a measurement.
{"material": "amorphous Si₅₈Al₃₂P₁₀ oxide", "nominal_atomic_percent": {"Al": 11.07, "O": 65.4, "P": 3.46, "Si": 20.07}, "how_its_cells_were_made": "The learned potential PET-MAD-S 1.6 cooled 6 melts of about 99 atoms (starting temperature 4000 to 4500 K) at 89 to 99 K/ps, with its pressure corrected to DFT's, to 45% of their starting temperature, and then to 300 K in a few ps. VASP, in r²SCAN+rVV10 without spin, then relaxed each glass's atoms and volume at 0 K. Springs kept the hot anions from pairing. So fast a quench leaves more disorder than a real glass has, and the composition may really crystallise or unmix.", "cell": "Number 1 of 6. One cell's values scatter about the glass's.", "atoms_in_the_cell": {"Al": 11, "O": 64, "P": 3, "Si": 20}, "structure": {"method": "A learned potential's quench, last relaxed in r²SCAN+rVV10 by our DFT code.", "cubic_cell_side_angstrom": 11.152, "positions_angstrom": {"Al": [[1.22, 5.26, 4.58], [3.23, 9.15, 4.75], [3.2, 1.03, 5.79], [4.95, 7.34, 7.95], [3.53, 3.62, 10.06], [5.58, 5.86, 5.67], [2.84, 9.66, 1.6], [8.08, 10.22, 2.67], [9.61, 0.29, 7.08], [10.02, 0.94, 9.8], [10.86, 2.16, 1.2]], "O": [[0.33, 1.15, 11.01], [6.41, 9.89, 3.68], [6.08, 7.5, 6.44], [5.44, 5.57, 3.98], [9.14, 1.99, 0.98], [9.87, 9.85, 6.53], [7.95, 8.37, 7.84], [6.63, 9.91, 9.48], [8.36, 8.14, 10.39], [5.87, 0.8, 8.13], [2.04, 0.31, 6.81], [2.21, 0.25, 9.45], [6.67, 9.81, 6.26], [0.18, 7.95, 2.19], [1.69, 3.86, 3.53], [0.83, 6.2, 0.37], [6.22, 5.2, 1.45], [5.07, 4.04, 10.76], [1.99, 6.76, 7.95], [9.32, 1.3, 5.73], [4.6, 8.2, 4.31], [1.83, 6.75, 3.94], [6.93, 2.89, 7.14], [8.02, 5.61, 3.45], [7.07, 5.21, 6.14], [9.33, 3.8, 6.28], [7.3, 0.4, 1.95], [4.31, 5.92, 6.99], [6.44, 7.53, 2.53], [9.96, 5.11, 10.37], [9.49, 2.61, 9.55], [7.07, 1.18, 10.51], [6.54, 2.76, 1.27], [8.34, 8.1, 5.38], [1.23, 9.35, 8.24], [9.1, 10.23, 4.03], [4.53, 9.38, 1.92], [6.38, 0.97, 5.42], [9.88, 5.2, 1.82], [4.35, 2.13, 6.49], [0.49, 1.75, 2.74], [10.97, 8.4, 4.66], [3.82, 8.59, 8.08], [7.56, 4.2, 10.73], [9.35, 10.68, 10.59], [3.0, 4.42, 8.67], [8.3, 4.75, 8.41], [2.42, 1.58, 4.32], [0.44, 3.64, 0.72], [10.99, 0.5, 8.28], [9.3, 3.3, 3.72], [4.23, 10.69, 5.15], [6.06, 7.3, 9.25], [8.46, 0.45, 8.38], [2.48, 0.07, 0.99], [10.63, 5.43, 4.37], [10.82, 8.56, 10.93], [8.78, 9.18, 1.53], [2.21, 8.42, 0.59], [1.98, 4.85, 6.12], [0.29, 2.59, 5.11], [2.28, 8.56, 6.0], [2.12, 9.29, 3.35], [2.79, 2.34, 10.82]], "P": [[7.32, 8.42, 6.46], [1.25, 2.45, 3.87], [6.34, 4.04, 0.46]], "Si": [[9.68, 9.21, 5.09], [7.92, 4.17, 6.96], [9.35, 9.19, 0.04], [1.99, 0.93, 10.89], [5.4, 8.66, 3.0], [2.71, 5.4, 7.41], [7.61, 1.5, 0.87], [7.2, 8.41, 9.36], [10.88, 5.04, 0.55], [5.9, 10.65, 5.06], [2.3, 8.33, 7.58], [0.96, 8.04, 3.57], [6.56, 5.94, 2.9], [9.78, 2.71, 5.18], [5.87, 1.75, 6.81], [1.35, 10.96, 8.16], [9.5, 4.92, 3.36], [7.04, 0.29, 9.15], [0.76, 7.79, 0.67], [8.91, 4.08, 9.73]]}}, "density": {"method": "The volume that VASP's r²SCAN+rVV10 gave after the learned potential's quench.", "known_error": "It was 4% from the measured density (root mean square) in 45 oxide glasses and dense films.", "g_per_cm3": 2.37}, "thermal_conductivity": {"method": "Calculated by the harmonic theory of Allen and Feldman, in r²SCAN+rVV10 without spin, by our plane-wave PAW DFT code. That relaxed the cell's atoms again at its volume, to 0.003 eV/Å, and found its force constants by perturbation theory, at 500 eV and Γ. They were interpolated to 4×4×4 wavevectors, with the long-ranged forces of the Born charges. A mode's diffusivity sums its couplings to the others by the heat flux, and we gave that sum's delta function a Gaussian's standard deviation of 1.5 meV, which is four spacings of the lower half of the modes. The modes have Bose–Einstein statistics, and the structure is frozen at every temperature. Anharmonicity, the long free paths of sound waves, any electrons' heat and a film's interfaces are left out.", "known_error": "It usually reads low, and it failed its check on films. For about 55 bulk oxide glasses at room temperature, it gave a median 0.8 of the measured value, and 0.65 to 1.1 for eight in ten. About a quarter of those were measured as diffusivities, which we multiplied by our own heat capacities. For 19 oxide and nitride films the median was 0.8 too, but that range was 0.5 to 1.6, and it predicted the changes between one laboratory's films no better than assuming none. In–Zn and In–Ga–Zn oxides read 0.45 to 0.75, and no oxide of Hf or Zr could be checked. Other temperatures are nearly unchecked, and the cold values can be much lower still, as Si₃N₄'s was at 100 K.", "at_300_k_w_per_m_k": 0.918, "along_x_y_and_z_at_300_k_w_per_m_k": [0.888, 0.863, 1.0], "by_temperature_w_per_m_k": {"100 K": 0.451, "150 K": 0.632, "200 K": 0.758, "250 K": 0.849, "300 K": 0.918, "400 K": 1.01, "500 K": 1.07, "600 K": 1.11}}, "dielectric_response": {"method": "Perturbation theory in r²SCAN+rVV10 by our DFT code, on a shifted 2×2×2 mesh, with the ions' part from the harmonic modes at Γ. One soft mode can dominate that part in a cell.", "known_error": "These weren't themselves checked against measurements. In 356 oxide cells both constants were a median 2% above those of a method in VASP, whose static constant erred by about 25% against measured oxides. That one was 1.6 to 1.8 times too high for five of nine films with much La or Zr, and only 0.4 to 0.6 of the four highest measured constants, those of Nb₂O₅, SrTa₂O₆, LaLuO₃ and a bismuth borate.", "electronic_dielectric_constant": 2.25, "static_dielectric_constant": 4.63, "mean_born_charges_e": {"Al": 2.69, "O": -1.62, "P": 3.57, "Si": 3.16}}, "run_times": ["r²SCAN+rVV10 relaxation, perturbation theory with a field and Allen–Feldman sums in our DFT code (98 atoms): 415 s on 16 vCPUs (AMD EPYC)."]}